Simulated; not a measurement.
{"formula": "Zr3Mn2Pd", "space_group": "P4/mmm", "property": "optical response and colour of a metal", "method": {"name": "r²SCAN", "program": "dft", "known_error": "In our tests on 21 metals, its reflectance near 633 nm missed the measured one by 4 percentage points in the median, but by 19 to 28 in copper, TiN and AuAl₂, and in an earlier test by 38 in VN."}, "notes": ["The spectrum is that of independent particles, without local fields or spin–orbit coupling. The free electrons' damping isn't calculated, but taken as 0.1 eV. The transitions between bands are smeared by 0.1 eV, and their lifetimes, which would smooth peaks and dips, are left out.", "A reflectance is a flat surface's at normal incidence, and the colour is that of its mirror reflection in daylight. They and ε are means over polarisations. The film is free-standing and has that mean ε, and the sunlight is AM1.5G. The sphere is far smaller than the wavelength, and a value for a range is a mean over photon energy. The dip is the lowest clear local minimum from 390 to 750 nm, and its place is only rough.", "These are the figures of the magnetic order that is given, and can change much with that order. The plasma energy and colour can be far off if the moments are false.", "The lowest plasmon is taken as the first energy at which ε₁ rises through zero with an ε₂ under 2, or under 5 if that zero is sharp. The strongest peak of energy loss can lie far higher. Over 8 eV ε₁ often grazes zero, so the plasmon can be many eV wide, and another zero could have counted. Its energy hasn't been tested against measurement.", "The remaining notes are on the crystal's structure and ground state.", "r²SCAN can give a metal moments that are too large, or that the real one lacks, and can choose the wrong order.", "r²SCAN's large moments on Mn made several metals' volumes over 5% too large in our tests."], "values": {"unscreened_plasma_energy_of_free_electrons_eV": 4.9, "least_unscreened_plasma_energy_over_polarisations_eV": 4.65, "polarisation_of_plasmon_and_onset": "none, as they are those of the mean ε", "lowest_plasmon_eV": 14.72, "interband_onset_eV": null, "reflectance_percent": {"450 nm": 45, "550 nm": 54, "633 nm": 55, "650 nm": 55}, "permittivity_at_633_nm": {"ε1": -2.9, "ε2": 17}, "dip_in_reflectance": {"wavelength_nm": 410, "reflectance_percent": 40}, "interband_ε2": {"0.5 eV": 49, "0.75 eV": 39, "1 eV": 32, "1.25 eV": 24, "1.5 eV": 21, "2 eV": 17, "3 eV": 10, "5 eV": 9.2}, "plasmonic_quality_−ε1/ε2_at_633_nm": 0.17, "colour_CIELAB": {"L*": 78, "a*": -3, "b*": 9, "C*": 9}, "sunlight_absorbed_by_an_opaque_piece_percent": 41, "daylight_through_a_10_nm_film_percent": 28, "width_of_hyperbolic_range_eV": 0.0, "absorption_of_a_small_sphere_in_water_um2_per_um3": {"400 to 700 nm": 19, "700 to 1350 nm": 5.9}, "mean_interband_ε2_from_800_to_2500_nm": 32}, "structure": {"cell": {"a": 3.177, "c": 11.171}, "sites": [["Zr", "1a", 0, 0, 0], ["Zr", "2g", 0, 0, 0.3357], ["Mn", "2h", 0.5, 0.5, 0.1712], ["Pd", "1d", 0.5, 0.5, 0.5]], "relaxed_in": "r²SCAN", "starting_structure": "a calculated one from the Alexandria database"}, "ground_state": {"method": "r²SCAN", "program": "dft", "energy_above_hull_meV_per_atom": 94, "magnetic_order": "ferrimagnetic"}, "notes_on_the_results": {"notes": ["The free electrons' plasma energy is 4.90 eV (5.0 across c and 4.6 along c). The mean ε₁ first rises through zero at 2.85 eV, but with an ε₂ of 10 that is too damped to count as a plasmon. The lowest zero that is sharp, or has little loss, is the plasmon at 14.72 eV.", "Up to 8 eV, the mean ε₂ of the transitions between bands has a local peak of 12 at 3.8 eV. It is already over 1 at 0.3 eV, the lowest energy that is looked at, so no onset is given. A clear window, in which it stays under 1 just above the plasmon, is looked for only where the plasmon lies under 5 eV.", "At 633 nm, depending on the polarisation, it reflects 53% across c and 58% along c, a contrast of 4 points by the unrounded values.", "The absorption of a small sphere of it in water has no strong, clear peak between 0.5 and 5 eV, but rises to 57 μm² per μm³ by 5 eV. The sphere's plasmon needs ε₁ near −3.5 and a small ε₂.", "From 3.92 eV to 4.57 eV, ε₁ is negative for one polarisation and positive for another, and that is the widest of several such stretches. But to count as hyperbolic it has to be larger in size than ε₂ in both, and no such range is 0.05 eV wide. Within that stretch it comes nearest at 4.17 eV, where ε is −0.79 + 12i across c and 0.72 + 11i along c."]}, "run_times": {"this_property": ["r²SCAN single point with independent-particle optics (6 atoms, 968 k-points, 484-point k-mesh for the optics, 111 bands, k·p interpolation between the k-points, spin-polarised): 78 s on 4 vCPUs (AMD EPYC)."]}}